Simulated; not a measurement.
{"formula": "BaMg2PdAl", "space_group": "P4/mmm", "property": "plasma frequency and Fermi velocity", "method": {"name": "r²SCAN", "program": "The DFT code and BoltzTraP2 26.3.1", "known_error": "In our tests on 28 metals, its plasma frequencies missed the measured ones by 13% in the median and were mostly too high, most of all in the magnets Fe and FeSn, at 1.7 and 2.6 times the measured."}, "notes": ["BoltzTraP2 interpolated the bands from 990 irreducible k-points. The sums over the Fermi surface are at 300 K, without spin–orbit coupling. The plasma frequency is Drude's, unscreened. All electrons are taken to have one mean free path λ, which isn't calculated. Correlations that make electrons heavier are left out.", "These are the figures of the magnetic order that is given, and can change much with that order.", "The remaining notes are on the crystal's structure and ground state.", "r²SCAN can give a metal moments that are too large, or that the real one lacks, and can choose the wrong order."], "structure": {"cell": {"a": 5.13, "c": 4.894}, "sites": [["Ba", "1a", 0, 0, 0], ["Mg", "2e", 0, 0.5, 0.5], ["Pd", "1d", 0.5, 0.5, 0.5], ["Al", "1c", 0.5, 0.5, 0]], "relaxed_in": "r²SCAN", "starting_structure": "a calculated one from the Alexandria database"}, "values": {"plasma_frequency_eV": 2.59, "rms_fermi_velocity_1e5_m_per_s": 4.99, "resistivity_times_mean_free_path_1e-16_ohm_m2": 39.7, "lowest_plasma_frequency_eV": 2.52, "highest_plasma_frequency_eV": 2.73, "resistivity_times_mean_free_path_along_best_axis_1e-16_ohm_m2": 35.2, "resistivity_times_mean_free_path_along_worst_axis_1e-16_ohm_m2": 42.5, "spin_polarisation_of_current_percent": 32}, "ground_state": {"method": "r²SCAN", "program": "dft", "energy_above_hull_meV_per_atom": 68, "magnetic_order": "ferromagnetic"}, "notes_on_the_results": {"notes": ["The plasma frequency is 2.52 eV in the ab plane and 2.73 along c, with a root mean square of 2.59.", "The resistivity times λ is 42.5 × 10⁻¹⁶ Ω m² in the ab plane and 35.2 along c, with a harmonic mean of 39.7.", "The mean plasma frequency is 2.11 eV for the majority spin and 1.51 eV for the minority spin, which add in squares. In these sums the two spins have 0.15 and 0.12 states per eV and atom, with root-mean-square velocities of 5.39 and 4.41 × 10⁵ m/s. With one relaxation time, the current's spin polarisation is 32%, in favour of the majority spin."]}, "run_times": {"this_property": ["r²SCAN single point with band energies (5 atoms, 768 k-points, bands at 70 k-points, spin-polarised): 28 s on 4 vCPUs (AMD EPYC).", "r²SCAN single point with band energies, 6 runs (5 atoms, 768 k-points, spin-polarised): from 13 s (bands at 320 k-points) to 20 s (bands at 990 k-points) on 16 vCPUs (AMD EPYC), summing to 90 s.", "BoltzTraP2, band interpolation and Boltzmann transport, 4 runs (5 atoms, 8 bands): from 6 s (70 irreducible k-points) to 12 s (990 irreducible k-points) on 4 vCPUs (Intel Xeon), summing to 31 s.", "Together these used 28 vCPU-minutes."]}}